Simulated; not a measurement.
{"formula": "LuMnF5", "space_group": "C2/c", "property": "Bader charges", "method": {"name": "r²SCAN+U (U = 1.7 eV on Mn), with Bader's analysis of the density", "program": "our DFT code", "known_error": "In our tests on over 100 crystals, our DFT code's and VASP's mean charges of an element differed by 0.01 e in the median, and by about 0.3 e at most, in perchlorates, where our DFT code's match a calculation with all the electrons."}, "notes": ["A Bader charge is not an oxidation state: in a salt it's usually smaller, and in an alloy it also counts how the atoms share the space.", "Our own script averages the atoms' charges, and gives any maximum of the density on a bond between two like atoms of a non-metal or metalloid to those atoms.", "The remaining notes are on the crystal's structure and ground state.", "In our tests on five chlorides and bromides, the gap in r²SCAN with a U was up to 1.5 eV too narrow. We have tested no fluoride, whose gap may be several eV too narrow.", "r²SCAN+U can choose the wrong magnetic order, or give one to a crystal that really has none."], "values": {"mean_charges_e": {"Lu": 2.37, "Mn": 1.67, "F": -0.81}, "mean_basin_volumes_Å3": {"Lu": 12.0, "Mn": 10.9, "F": 17.0}}, "structure": {"cell": {"a": 9.113, "b": 6.632, "c": 8.062, "beta": 116.55}, "sites": [["Lu", "4a", 0, 0, 0], ["Mn", "4e", 0, 0.4755, 0.25], ["F", "4e", 0, 0.1203, 0.25], ["F", "8f", 0.0289, 0.3073, 0.9502], ["F", "8f", 0.2546, 0.0522, 0.6432]], "relaxed_in": "r²SCAN+U (U = 1.7 eV on Mn)", "starting_structure": "a calculated one from the Open Quantum Materials Database"}, "ground_state": {"method": "r²SCAN+U", "program": "our DFT code", "energy_above_hull_meV_per_atom": 108, "magnetic_order": "antiferromagnetic"}, "run_times": {"this_property": ["Our DFT code, r²SCAN+U single point with Bader charges (14 atoms, 189 k-points, spin-polarised): 67 s on 16 vCPUs (Intel Xeon)."]}}